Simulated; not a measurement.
{"formula": "TmAu2In", "space_group": "Fm-3m", "property": "Mössbauer parameters", "of": {"nucleus": "197Au"}, "method": {"name": "r²SCAN", "program": "our DFT code", "known_error": "In our tests on ten salts, and no alloy, its splittings missed the measured ones by 0.4 mm/s on average, and by as much where they were small."}, "notes": ["The parameters are for atoms at rest. They are calculated with harder PAW data than usual. Velocities are for the γ ray of 77.3 keV.", "The line was fitted to shifts from −1.47 to +2.45 mm/s, so one outside that range may be further off.", "The values leave out spin–orbit coupling.", "The remaining notes are on the crystal's structure and ground state.", "Tm is calculated as trivalent, with its 4f electrons held in the core, so their moment and levels are left out. Its PAW file is pslibrary's, regenerated with an added f projector that was set by agreement with VASP.", "The ground state's values with spin–orbit coupling are our DFT code's without it, plus the changes that VASP finds in r²SCAN, since our DFT code can't add it with our PAW files that hold 4f electrons in the core."], "values": {"sites": {"Au": {"isomer_shift_mm_per_s": null, "quadrupole_splitting_mm_per_s": 0}}}, "structure": {"cell": {"a": 6.879}, "sites": [["Tm", "4a", 0, 0, 0], ["Au", "8c", 0.25, 0.25, 0.25], ["In", "4b", 0.5, 0.5, 0.5]], "relaxed_in": "r²SCAN", "starting_structure": "a measured one from the Crystallography Open Database"}, "ground_state": {"method": "r²SCAN", "program": "our DFT code", "energy_above_hull_meV_per_atom": 0, "magnetic_order_without_4f_moments": "none"}, "notes_on_the_results": {"notes": ["At Au the isomer shift comes out as +4.77 mm/s.", "By Löwdin's projections, Au's d orbitals hold 9.62 electrons. These counts move charge from anions to cations, so they compare only between sites with like neighbours, and to about 0.03 electron.", "The isomer shift is against a source in Pt, from the density at the nucleus by a straight line that is fitted to the measured shifts of 12 sites. It misses those by nearly a fifth of their range, so the shift isn't given as a value. Any hyperfine field from the 4f moments of Tm is left out."]}, "run_times": {"this_property": ["Our DFT code, r²SCAN single point with electric field gradients, 2 runs (4 atoms, 800 eV cutoff): 15 s (17×17×17 k-mesh) and 45 s (23×23×23 k-mesh) on 4 vCPUs (AMD EPYC).", "Our DFT code, r²SCAN single point (4 atoms, 14×14×14 k-mesh): 9 s on 4 vCPUs (AMD EPYC).", "Together these used 4.6 vCPU-minutes."]}}